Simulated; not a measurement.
{"formula": "EuMgNiH4", "space_group": "P2_13", "property": "relaxed structure and formation energy", "method": {"name": "r²SCAN", "program": "dft", "known_error": "On compounds other than oxides and halides in our tests, it missed measured formation enthalpies by 0.06 eV per atom and volumes by 1.6% on average. Its competing phases and elements may have used one too. Put on one zero, their energies agreed within 0.13 meV per atom in nine of ten, but about one magnetic run in fifty ended in another state."}, "notes": ["A learned potential took the relaxation's first steps, and DFT finished it. No distortion of lower symmetry was looked for, except any that an order of spins or orbitals brings, so the crystal may be unstable against one.", "The hull is built from a list of measured and predicted phases of these elements, in the same method. Most of those were relaxed by a learned potential and then loosely by DFT, which in a few left the potential's cell as it was.", "In our tests the cohesive energies of 22 transition metals missed by 0.4 eV per atom on average, and a compound carries its elements' errors in proportion.", "The formation energy leaves out zero-point energy, which matters with so much hydrogen.", "A label such as H1 counts that element's sites, in the structure's order.", "Our list of phases has no other structure of this formula, so none was compared.", "r²SCAN can make the volume of a compound of divalent Eu 5% too small.", "r²SCAN can choose the wrong magnetic order, or give one to a crystal that really has none."], "structure": {"cell": {"a": 6.781}, "sites": [["Eu", "4a", 0.3454, 0.3454, 0.3454], ["Mg", "4a", 0.6535, 0.6535, 0.6535], ["Ni", "4a", 0.0577, 0.0577, 0.0577], ["H", "4a", 0.9224, 0.9224, 0.9224], ["H", "12b", 0.0475, 0.5751, 0.2346]], "relaxed_in": "r²SCAN", "before_relaxation": {"source": "a measured one from the Crystallography Open Database", "space_group": "P2_13", "cell": {"a": 6.849}, "sites": [["Eu", "4a", 0.3429, 0.3429, 0.3429], ["Mg", "4a", 0.656, 0.656, 0.656], ["Ni", "4a", 0.06, 0.06, 0.06], ["H", "4a", 0.931, 0.931, 0.931], ["H", "12b", 0.053, 0.579, 0.232]]}}, "values": {"formation_energy_eV_per_atom": -0.489, "energy_above_hull_meV_per_atom": 0, "cohesive_energy_eV_per_atom": 3.04, "band_gap_eV": 0.69, "gap_is_direct": false, "least_direct_gap_eV": 0.75, "density_g_per_cm3": 5.09, "volume_Å3_per_atom": 11.13, "magnetic_order": "ferromagnetic", "kind_of_order_is_decided_in_this_method": true, "net_moment_μB_per_formula_unit": 7.0, "dimensions_of_bonding": 3, "is_polar": false, "nearest_neighbours_Å": {"Ni–H": 1.58, "Mg–H": 2.12, "Eu–H": 2.46}, "neighbours": {"Eu": "9 H (3 at 2.46, 3 at 2.66 and 3 at 2.79 Å) and 3 Ni at 3.16 Å", "Mg": "6 H (3 at 2.12 and 3 at 2.14 Å)", "Ni": "4 H (3 at 1.58 and 1 at 1.59 Å), 3 Mg at 2.51 Å and 3 Eu at 3.16 Å [NiH₄ tetrahedron]", "H1": "1 Ni at 1.59 Å and 3 Eu at 2.46 Å", "H2": "1 Ni at 1.58 Å, 2 Mg at 2.12 and 2.14 Å and 2 Eu at 2.66 and 2.79 Å"}, "shortest_distances_of_other_pairs_Å": {"Eu–Mg": 3.62}, "lowest_mixture_of_other_formulas": [{"formula": "Eu2NiH6", "space_group": "Cmce", "share_of_atoms": 0.643, "formation_energy_eV_per_atom": -0.579, "structure_is_by_analogy": true}, {"formula": "Mg2NiH4", "space_group": "C2/c", "share_of_atoms": 0.25, "formation_energy_eV_per_atom": -0.297, "structure_is_from": "the Materials Project"}, {"formula": "Mg2Ni", "space_group": "P6_222", "share_of_atoms": 0.107, "formation_energy_eV_per_atom": -0.123, "structure_is_from": "the Materials Project"}], "energy_above_that_mixture_meV_per_atom": -29}, "measured": ["Measured at an unlisted temperature: a = 6.849 Å (Huang et al., Journal of Alloys and Compounds 204, L5, 1994; COD 1540123). The relaxed volume is 3.0% smaller. In the measured cell, the relaxed fractional coordinates put every atom but H within 0.03 Å of its measured place, and every H within 0.11 Å. A measured place of H is often rough, above all where it was found with X-rays, which hardly see H and put it too near the atom that it is bonded to.", "Measured: volume 11.47 Å³/atom (diffraction)."], "notes_on_the_results": {"notes": ["Through its 9 H, Eu shares a face with 1 Mg, edges with 6 Eu, 3 Mg and 3 Ni, and corners with 3 Mg and 3 Ni. Through its 6 H, Mg shares a face with 1 Eu, edges with 3 Eu and 3 Ni, and corners with 3 Eu and 6 Mg (Mg–H–Mg 160°). Through its 4 H, Ni shares edges with 3 Eu and 3 Mg, and corners with 3 Eu.", "The formation energy is relative to distorted bcc Eu (antiferromagnetic in r²SCAN), hcp Mg, ferromagnetic fcc Ni and H₂ molecules.", "The relaxed crystal is itself among the listed phases, and the Materials Project or the COD lists a sample in its space group.", "The band gap is indirect, from M to a point near k = (0.44, 0, 0). Both edges of the gap belong to the majority spin. The least direct gap within one spin lies at a point near k = (0.44, 0, 0). r²SCAN puts europium's filled 4f states too high, so the real gap may be much wider than r²SCAN's. Here k is in the reciprocal axes of the conventional cell."]}, "run_times": {"relaxation_and_ground_state": ["r²SCAN single point, 2 runs (28 atoms, spin-polarised): 28 s (54 k-points, light settings) and 29 s (32 k-points) on 4 vCPUs (AMD EPYC).", "r²SCAN single point, 10 runs (spin-polarised): from 12 s (28 atoms, 128 k-points, light settings) to 97 s (56 atoms, 64 k-points) on 16 vCPUs, summing to 7.6 min.", "r²SCAN relaxation (28 atoms, 54 k-points, spin-polarised, 5 steps): 17 s on 16 vCPUs (AMD EPYC).", "r²SCAN single point with band energies, 3 runs (28 atoms, 128 k-points, spin-polarised): from 17 s (bands at 8 k-points) to 32 s (bands at 35 k-points) on 16 vCPUs (AMD EPYC), summing to 71 s.", "Together these used 2.5 vCPU-hours."]}}